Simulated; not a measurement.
{"material": "amorphous Ge₅Se₅₀Te₄₅", "nominal_atomic_percent": {"Ge": 5.0, "Se": 50.0, "Te": 45.0}, "how_its_cells_were_made": "A learned potential (a NEP) cooled 6 melts of about 100 atoms (starting temperature 1200 K) at 0.7 K/ps, under 0.3 GPa, and another, PET-MAD, annealed them. VASP, in r²SCAN+rVV10 without spin, then relaxed each glass's atoms and volume at 0 K. The melts were cooled under a load, which was chosen to bring six trial glasses near their measured densities. So fast a quench leaves more disorder than a real glass has, and the composition may really crystallise or unmix.", "cell": "Number 2 of 5. One cell's values scatter about the glass's.", "atoms_in_the_cell": {"Ge": 5, "Se": 50, "Te": 45}, "structure": {"method": "A learned potential's quench, last relaxed in r²SCAN+rVV10 by our DFT code.", "cubic_cell_side_angstrom": 15.006, "positions_angstrom": {"Ge": [[6.5, 7.77, 3.91], [9.84, 7.5, 9.21], [0.37, 9.97, 5.41], [14.3, 11.36, 8.05], [7.24, 14.77, 4.68]], "Se": [[8.67, 1.59, 3.97], [9.36, 7.4, 6.85], [8.94, 9.63, 6.09], [2.56, 9.21, 4.92], [1.1, 1.68, 10.99], [7.99, 7.36, 13.37], [12.31, 0.47, 4.19], [3.67, 5.24, 14.15], [14.03, 9.58, 3.51], [0.46, 12.08, 10.0], [12.02, 10.48, 10.5], [13.22, 6.37, 13.89], [8.3, 7.2, 1.19], [11.47, 14.36, 2.32], [14.84, 6.17, 5.76], [8.23, 8.94, 10.1], [7.95, 13.37, 1.64], [3.1, 13.76, 0.58], [10.73, 9.56, 0.2], [8.99, 2.26, 12.77], [6.02, 14.16, 2.69], [12.52, 4.1, 3.43], [0.41, 1.52, 5.16], [5.59, 7.72, 6.1], [5.93, 10.56, 14.39], [8.27, 12.91, 5.6], [1.71, 3.11, 6.21], [5.22, 6.38, 2.39], [8.59, 6.69, 3.66], [1.89, 8.15, 2.77], [8.09, 12.54, 10.83], [3.15, 9.76, 11.12], [14.43, 4.75, 9.58], [11.9, 14.1, 6.07], [1.55, 10.41, 14.27], [0.8, 9.92, 10.94], [14.28, 13.02, 1.25], [14.75, 9.08, 7.53], [5.15, 11.65, 6.71], [6.3, 4.4, 7.96], [14.63, 0.34, 9.76], [11.95, 11.63, 8.42], [3.12, 10.6, 7.4], [6.42, 10.05, 3.28], [0.11, 12.31, 5.99], [5.92, 0.89, 6.33], [14.2, 1.03, 14.37], [2.56, 3.15, 14.48], [11.58, 4.56, 10.85], [14.07, 4.76, 0.44]], "Te": [[2.31, 5.63, 3.06], [4.63, 9.93, 1.46], [4.02, 2.48, 3.25], [10.64, 4.14, 13.28], [12.3, 7.99, 10.05], [14.57, 1.97, 1.69], [12.23, 11.27, 4.26], [4.4, 1.86, 0.6], [5.33, 0.66, 10.89], [9.39, 9.28, 12.43], [5.62, 8.35, 13.02], [0.34, 6.78, 12.35], [7.83, 2.64, 6.85], [8.08, 13.42, 13.2], [6.45, 4.19, 3.19], [4.68, 5.36, 6.24], [11.0, 1.47, 9.3], [10.04, 9.75, 3.79], [2.31, 14.41, 7.63], [7.46, 3.43, 0.64], [14.44, 5.9, 3.16], [5.34, 6.27, 10.61], [6.91, 14.24, 9.19], [13.35, 12.39, 14.01], [13.17, 9.69, 14.32], [9.73, 14.7, 7.28], [9.54, 4.9, 9.38], [9.33, 0.71, 1.58], [1.58, 0.44, 3.06], [1.61, 11.68, 1.34], [3.92, 13.51, 5.48], [1.54, 5.69, 8.72], [13.37, 2.04, 8.21], [2.13, 14.36, 13.29], [11.6, 4.24, 5.83], [2.05, 7.25, 14.46], [3.88, 13.34, 11.48], [10.79, 6.97, 0.85], [10.27, 0.05, 13.34], [10.08, 3.86, 1.52], [12.41, 6.82, 6.28], [3.2, 1.86, 8.16], [2.96, 5.01, 11.03], [14.58, 2.92, 12.64], [4.12, 8.69, 8.98]]}}, "density": {"method": "The volume that VASP's r²SCAN+rVV10 gave after the learned potential's quench.", "known_error": "It was about 4% under the measured density in 32 chalcogenide glasses and films.", "g_per_cm3": 4.94}, "thermal_conductivity": {"method": "Calculated by the harmonic theory of Allen and Feldman, in r²SCAN+rVV10 without spin, by our plane-wave PAW DFT code. That relaxed the cell's atoms again at its volume, to 0.003 eV/Å, and found its force constants by perturbation theory, at 300 eV and Γ. They were interpolated to 4×4×4 wavevectors. The long-ranged forces of the Born charges are left out in this cell, where the filled and empty levels at that k-point, which may be a defect's, lie within 0.5 eV, and the levels there are smeared by 0.05 eV. A mode's diffusivity sums its couplings to the others by the heat flux, and we gave that sum's delta function a Gaussian's standard deviation of 0.29 meV, which is four spacings of the lower half of the modes. The modes have Bose–Einstein statistics, and the structure is frozen at every temperature. Anharmonicity, the long free paths of sound waves, any electrons' heat and a film's interfaces are left out.", "known_error": "It usually reads low, and it failed its check on changes. For about 35 chalcogenide glasses and films at room temperature, it gave a median of about 0.75 of the measured value, and 0.6 to 1.15 for eight in ten. Most bulk selenides read about 0.7, as did Ge₂Sb₂Te₅, the best-measured film, while one laboratory's films and two Te-rich glasses mostly read high. It followed the changes among bulk Ge–Ga–Se glasses, but among like tellurides it did worse than assuming none. Other temperatures are unchecked, and many such glasses soften or crystallise below 600 K.", "cautions": ["Some of these results are doubtful; see the notes after them."], "at_300_k_w_per_m_k": 0.128, "along_x_y_and_z_at_300_k_w_per_m_k": [0.121, 0.116, 0.149], "by_temperature_w_per_m_k": {"100 K": 0.122, "150 K": 0.126, "200 K": 0.127, "250 K": 0.128, "300 K": 0.128, "400 K": 0.129, "500 K": 0.129, "600 K": 0.129}, "notes_on_the_results": {"cautions": ["In this cell, some interpolated modes away from Γ are imaginary, and are left out."]}}, "notes_on_the_results": {"remarks": ["One melt gave no relaxation. The relaxation stalled."]}, "run_times": ["r²SCAN+rVV10 relaxation, perturbation theory and Allen–Feldman sums in our DFT code (100 atoms): 2,794 s on 16 vCPUs (AMD EPYC)."]}